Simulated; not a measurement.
{"formula": "BiMnSnO6", "space_group": "Pc", "property": "electric field gradients and quadrupole couplings", "method": {"name": "r²SCAN+U (U = 1.7 eV on Mn)", "program": "dft", "known_error": "In our tests on 74 crystals, none a known magnet or with a U, 83 quadrupole couplings lay typically 10% from the measured ones, but small ones can be far off, and in four salts with nearly degenerate d orbitals Fe's Mössbauer splittings were mostly 1.6 to 3 times too large."}, "notes": ["The gradients are for atoms at rest. Vzz is the tensor's principal value of largest size. A coupling is the size of eQVzz/h, for the isotope's tabulated quadrupole moment Q (Stone, IAEA, INDC(NDS)-0833, 2021, and for Bi arXiv:2503.19488). A site's number counts its element's sites in the structure's order. The gradients are calculated with harder PAW data than usual, which can change the gradients at elements other than Bi by about a tenth.", "Spin–orbit coupling is left out, which can move the gradients at and beside Bi and Sn. In our tests it moved some heavy elements' by next to nothing, and Bi's in Bi₂Se₃ by over half.", "The gradients are those of the magnetic state, whose order, uneven filling of the orbitals or slight distortion can give a site a gradient or an asymmetry that the structure's symmetry forbids. Where it makes a site's atoms differ, the largest is given. An NQR line leaves out the hyperfine field of that order, which would split it.", "The remaining notes are on the crystal's structure and ground state.", "The ground state's two gaps alone don't show whether spin–orbit coupling has inverted the bands.", "r²SCAN+U can choose the wrong magnetic order, or give one to a crystal that really has none.", "With a U, an order of the d orbitals can distort a crystal far more than it really does."], "caution": "Some of these results are doubtful; see the notes after them.", "structure": {"cell": {"a": 4.759, "b": 4.764, "c": 10.564, "beta": 114.62}, "sites": [["Bi", "2a", 0, 0.2383, 0], ["Mn", "2a", 0.336, 0.2501, 0.3337], ["Sn", "2a", 0.6682, 0.2619, 0.6677], ["O", "2a", 0.0339, 0.4507, 0.8321], ["O", "2a", 0.3135, 0.078, 0.4947], ["O", "2a", 0.3673, 0.429, 0.1763], ["O", "2a", 0.6312, 0.0491, 0.8299], ["O", "2a", 0.6916, 0.4539, 0.5009], ["O", "2a", 0.9758, 0.0401, 0.1694]], "relaxed_in": "r²SCAN+U (U = 1.7 eV on Mn)", "starting_structure": "a calculated one from the Alexandria database"}, "values": {"sites": {"Bi": {"Vzz_1e21_V_per_m2": 17.2, "asymmetry": 0.95, "Vzz_axis": "at 73° to its shortest bond (to O)", "isotope": "209Bi", "quadrupole_coupling_size_MHz": 176, "highest_NQR_line_MHz": 27.0}, "Mn": {"Vzz_1e21_V_per_m2": 7.01, "asymmetry": 0.56, "isotope": "55Mn", "quadrupole_coupling_size_MHz": 55.9, "highest_NQR_line_MHz": 15.9}, "Sn": {"Vzz_1e21_V_per_m2": 7.75, "asymmetry": 0.96}, "O1": {"Vzz_1e21_V_per_m2": -12.5, "asymmetry": 0.51, "isotope": "17O", "quadrupole_coupling_size_MHz": 7.75, "highest_NQR_line_MHz": 2.22}, "O2": {"Vzz_1e21_V_per_m2": -11.5, "asymmetry": 0.45, "isotope": "17O", "quadrupole_coupling_size_MHz": 7.15, "highest_NQR_line_MHz": 2.07}, "O3": {"Vzz_1e21_V_per_m2": -11.7, "asymmetry": 0.23, "isotope": "17O", "quadrupole_coupling_size_MHz": 7.23, "highest_NQR_line_MHz": 2.15}, "O4": {"Vzz_1e21_V_per_m2": -12.1, "asymmetry": 0.34, "isotope": "17O", "quadrupole_coupling_size_MHz": 7.51, "highest_NQR_line_MHz": 2.2}, "O5": {"Vzz_1e21_V_per_m2": -10.6, "asymmetry": 0.82, "isotope": "17O", "quadrupole_coupling_size_MHz": 6.55, "highest_NQR_line_MHz": 1.78}, "O6": {"Vzz_1e21_V_per_m2": -11.1, "asymmetry": 0.85, "isotope": "17O", "quadrupole_coupling_size_MHz": 6.87, "highest_NQR_line_MHz": 1.86}}}, "ground_state": {"method": "r²SCAN+U", "program": "dft", "energy_above_hull_meV_per_atom": 108, "magnetic_order": "antiferromagnetic", "kind_of_order_is_decided_in_this_method": false}, "notes_on_the_results": {"notes": ["By Löwdin's projections, Bi's p orbital along the axis of Vzz holds 0.54 electrons, and the two across it 0.55 each on average. These counts move charge from anions to cations, so they compare only between sites with like neighbours, and to about 0.03 electron. In our tests an imbalance of under 0.2 electron followed the gradient poorly.", "At Mn, Sn, O1, O2, O3, O4, O5 and O6, a coarser mesh of k-points may change the gradient by up to a quarter, or by 0.04 × 10²¹ V/m² where it is small.", "Where the asymmetry is near 1, Vzz's sign and axis say little.", "The remaining notes are on the crystal's structure and ground state.", "The crystal's relaxation began in space group P4_2nm with 18 atoms in the primitive cell, and didn't keep that symmetry.", "The electrons with a U may settle in several states, and this is the lowest that a search found in this cell.", "The crystal comes out as a metal with its U, which suits insulators: a U favours moments, and an order of charges or orbitals that would open a gap can be missed."]}, "run_times": {"this_property": ["r²SCAN+U single point with electric field gradients (36 atoms, 240 k-points, spin-polarised, 800 eV cutoff): 22 min on 32 vCPUs (AMD EPYC).", "r²SCAN+U single point with electric field gradients (36 atoms, 126 k-points, spin-polarised, 800 eV cutoff): 19 min on 16 vCPUs (AMD EPYC).", "r²SCAN+U single point (36 atoms, 224 k-points, spin-polarised): 13 min on 16 vCPUs (AMD EPYC).", "Together these used 20 vCPU-hours."]}}